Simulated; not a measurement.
{"formula": "La2RhPt6B", "space_group": "R-3m", "property": "optical response and colour of a metal", "method": {"name": "r²SCAN", "program": "dft", "known_error": "In our tests on 21 metals, its reflectance near 633 nm missed the measured one by 4 percentage points in the median, but by 19 to 28 in copper, TiN and AuAl₂, and in an earlier test by 38 in VN."}, "notes": ["The spectrum is that of independent particles, without local fields or spin–orbit coupling. The free electrons' damping isn't calculated, but taken as 0.1 eV. The transitions between bands are smeared by 0.1 eV, and their lifetimes, which would smooth peaks and dips, are left out.", "A reflectance is a flat surface's at normal incidence, and the colour is that of its mirror reflection in daylight. They and ε are means over polarisations. The film is free-standing and has that mean ε, and the sunlight is AM1.5G. The sphere is far smaller than the wavelength, and a value for a range is a mean over photon energy.", "r²SCAN misplaces the f levels of La, so the transitions from or to them are unreliable.", "The lowest plasmon is taken as the first energy at which ε₁ rises through zero with an ε₂ under 2, or under 5 if that zero is sharp."], "values": {"unscreened_plasma_energy_of_free_electrons_eV": 3.7, "polarisation_of_plasmon_and_onset": "none, as they are those of the mean ε", "lowest_plasmon_eV": null, "interband_onset_eV": null, "reflectance_percent": {"450 nm": 49, "550 nm": 57, "633 nm": 59, "650 nm": 58}, "permittivity_at_633_nm": {"ε1": -0.46, "ε2": 23}, "interband_ε2": {"0.5 eV": 61, "0.75 eV": 56, "1 eV": 45, "1.25 eV": 34, "1.5 eV": 21, "2 eV": 23, "3 eV": 12, "5 eV": 7.9}, "plasmonic_quality_−ε1/ε2_at_633_nm": 0.02, "colour_CIELAB": {"L*": 80, "a*": -1, "b*": 7, "C*": 7}, "sunlight_absorbed_by_an_opaque_piece_percent": 40, "daylight_through_a_10_nm_film_percent": 22, "width_of_hyperbolic_range_eV": 0.0, "absorption_of_a_small_sphere_in_water_um2_per_um3": {"400 to 700 nm": 17, "700 to 1350 nm": 4.7}, "mean_interband_ε2_from_800_to_2500_nm": 43}, "structure": {"cell": {"a": 5.634, "c": 20.239}, "sites": [["La", "6c", 0, 0, 0.2899], ["Rh", "3a", 0, 0, 0], ["Pt", "18h", 0.1589, 0.8411, 0.1067], ["B", "3b", 0, 0, 0.5]], "relaxed_in": "r²SCAN", "starting_structure": "a calculated one from the Alexandria database"}, "ground_state": {"method": "r²SCAN", "program": "dft", "energy_above_hull_meV_per_atom": 92, "magnetic_order": "none"}, "notes_on_the_results": {"notes": ["The mean ε₁ first rises through zero at 1.61 eV, but with an ε₂ of 22 that is too damped to count as a plasmon. The mean ε has no plasmon up to 24 eV.", "The mean ε₂ of the transitions between bands is already over 1 at 0.3 eV, the lowest energy that is looked at, so no onset is given.", "At 633 nm, by axis, ε is 3.2 + 28i across c and −7.8 + 14i along c. Depending on the polarisation, it reflects 57% across c and 62% along c, a contrast of 5 points.", "The absorption of a small sphere of it in water has no strong, clear peak between 0.5 and 5 eV, but rises to 59 μm² per μm³ by 5 eV. The sphere's plasmon needs ε₁ near −3.5 and a small ε₂.", "From 1.39 eV to 2.08 eV, ε₁ is negative for one polarisation and positive for another, and that is the widest of several such stretches. But to count as hyperbolic it has to be larger in size than ε₂ in both, and no such range is 0.05 eV wide. Within that stretch it comes nearest at 1.60 eV, where ε is 8.2 + 23i across c and −17 + 19i along c."]}, "run_times": {"this_property": ["r²SCAN single point with independent-particle optics (10 atoms, 320 k-points, 190 bands, k·p interpolation between the k-points): 2.6 min on 4 vCPUs (Intel Xeon)."]}}